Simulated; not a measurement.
{"formula": "Sr5Si2I2", "space_group": "Cmce", "property": "orbital make-up of the electronic states", "method": {"name": "r²SCAN+rVV10, with Löwdin's projections of the states", "program": "our DFT code", "known_error": "In our tests on 61 crystals, our DFT code and VASP agreed within 0.05 eV on a centre and 1 point on a share nine times in ten, but another choice of orbitals often changes a share by 10 to 60% of itself, and typically moves a centre by 0.1 eV, or by 0.3 for an early metal's d and 0.7 for a metal's p."}, "notes": ["Our DFT code projects the states on free atoms' orbitals, made orthogonal by Löwdin's method, and our own script averages over energy, so counts and shares are approximate.", "A shell's centre is the mean energy of the middle 80% of its filled states, over all its element's atoms, and its marks are the means around their 10% and 90% points. Its count includes its share of the bonds, so a formally empty shell has one too.", "Energies are from the valence-band top, and states are counted down to −17 eV. A shell may have gaps between its marks, so its centre is a mean and needn't be a level. Weight in a distant band can pull a mark far out, and the centre too.", "The shares of the highest filled and the lowest empty state are means over any states that are degenerate with them. Those within 0.3 eV can differ, since a flatter band nearby can outweigh that state.", "The empty d shell of Sr is projected on for the shares, and not for the counts.", "The d shell of Sr is wide enough to take in part of the neighbours' states, so its weight in the filled states can be too high.", "These states are calculated without spin–orbit coupling, which would split I 5p."], "caution": "Some of these results are doubtful; see the notes after them.", "values": {"filled_shells": {"Si 3p": {"electrons_per_atom": 4.4, "centre_eV": -1.22, "lower_mark_eV": -2.0, "upper_mark_eV": -0.5}, "I 5p": {"electrons_per_atom": 5.7, "centre_eV": -5.27, "lower_mark_eV": -5.7, "upper_mark_eV": -4.7}}, "shares_within_0.3_eV_of_the_valence_band_top_percent": {"Si 3p": 53, "Sr 4d": 41, "I 5p": 1, "the rest": 4}, "shares_within_0.3_eV_of_the_conduction_band_bottom_percent": {"Sr 4d": 46, "Si 3p": 7, "I 5p": 1, "the rest": 46}, "shares_of_the_highest_filled_state_percent": {"Si 3p": 60, "Sr 4d": 34, "I 5p": 3, "the rest": 3}, "shares_of_the_lowest_empty_state_percent": {"Sr 4d": 11, "Si 3p": 2, "the rest": 87}}, "structure": {"cell": {"a": 16.497, "b": 8.886, "c": 8.901}, "sites": [["Sr", "4a", 0, 0, 0], ["Sr", "16g", 0.1097, 0.1438, 0.3574], ["Si", "8f", 0, 0.1609, 0.6605], ["I", "8d", 0.2091, 0, 0]], "relaxed_in": "r²SCAN+rVV10", "starting_structure": "a calculated one from the Alexandria database"}, "ground_state": {"method": "r²SCAN+rVV10", "program": "our DFT code", "energy_above_hull_meV_per_atom": 40, "magnetic_order": "none"}, "notes_on_the_results": {"notes": ["The rest of the states lies in shells that aren't named, such as most elements' outer s, or in no orbital, as between the atoms. At the conduction-band bottom it is so large that the named shells are a poor description. Most metals' empty p shells aren't projected on, so their neighbours' counts and shares take in part of that weight.", "The remaining notes are on the crystal's structure and ground state.", "In r²SCAN+rVV10, a gap as narrow as this crystal's is often half the real one, or less."]}, "run_times": {"this_property": ["Our DFT code, r²SCAN+rVV10 single point with density of states, 2 runs (18 atoms, 4×4×4 k-mesh, 7×7×7 k-mesh for the density of states): 68 to 84 s each on 16 vCPUs (Intel Xeon).", "Of these, the runs added for the analysis of the shells (methods run: r²SCAN+rVV10) used 22 vCPU-minutes.", "Of these, the runs added for the analysis of the band edges (methods run: r²SCAN+rVV10) used 18 vCPU-minutes.", "A calculation may also rest on runs that weren't added for it."]}}